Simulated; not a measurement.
{"formula": "LaCo2Al9", "space_group": "P6/mmm", "property": "plasma frequency and Fermi velocity", "method": {"name": "r²SCAN", "program": "The DFT code and BoltzTraP2 26.3.1", "known_error": "In our tests on 28 metals, its plasma frequencies missed the measured ones by 13% in the median and were mostly too high, most of all in the magnets Fe and FeSn, at 1.7 and 2.6 times the measured."}, "notes": ["BoltzTraP2 interpolated the bands from 10416 irreducible k-points. The sums over the Fermi surface are at 300 K, without spin–orbit coupling. The plasma frequency is Drude's, unscreened. All electrons are taken to have one mean free path λ, which isn't calculated. Correlations that make electrons heavier are left out."], "structure": {"cell": {"a": 7.784, "c": 3.899}, "sites": [["La", "1a", 0, 0, 0], ["Co", "2c", "1/3", "2/3", 0], ["Al", "3f", 0.5, 0, 0], ["Al", "6m", 0.2137, 0.4274, 0.5]], "relaxed_in": "r²SCAN", "starting_structure": "a calculated one, made by putting other elements into a structure from the Materials Project or the Crystallography Open Database and relaxing it with the learned potential PET-OMat"}, "values": {"plasma_frequency_eV": 1.98, "rms_fermi_velocity_1e5_m_per_s": 2.89, "resistivity_times_mean_free_path_1e-16_ohm_m2": 43.0, "lowest_plasma_frequency_eV": 1.98, "highest_plasma_frequency_eV": 2.0, "resistivity_times_mean_free_path_along_best_axis_1e-16_ohm_m2": 41.0, "resistivity_times_mean_free_path_along_worst_axis_1e-16_ohm_m2": 47.4}, "ground_state": {"method": "r²SCAN", "program": "dft", "energy_above_hull_meV_per_atom": 0, "magnetic_order": "none"}, "notes_on_the_results": {"notes": ["The plasma frequency is 1.98 eV in the ab plane and 2.00 along c, with a root mean square of 1.98. On their own k-mesh, these sums have 0.31 states per eV and atom at the Fermi level.", "The resistivity times λ is 41.0 × 10⁻¹⁶ Ω m² in the ab plane and 47.4 along c, with a harmonic mean of 43.0."]}, "run_times": {"this_property": ["r²SCAN single point with band energies (12 atoms, 250 k-points, bands at 49 k-points): 11 s on 4 vCPUs (AMD EPYC).", "r²SCAN single point with band energies, 20 runs (12 atoms, 250 k-points): from 9 s (bands at 108 k-points) to 35 s (bands at 1,488 k-points) on 16 vCPUs (AMD EPYC), summing to 7.0 min.", "BoltzTraP2, band interpolation and Boltzmann transport, 5 runs (12 atoms, 8 bands): from 4 s (49 irreducible k-points) to 24 s (1,464 irreducible k-points) on 4 vCPUs (AMD EPYC), summing to 46 s.", "BoltzTraP2, band interpolation and Boltzmann transport, 2 runs (12 atoms, 8 bands): 91 s (3,876 irreducible k-points) and 14 min (10,416 irreducible k-points) on 32 vCPUs (Intel Xeon).", "Together these used 10 vCPU-hours."]}}